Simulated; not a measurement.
{"formula": "C12H8CdI2N4O", "space_group": "P2_1", "property": "spin–orbit splittings at the band edges", "method": {"name": "r²SCAN with spin–orbit coupling", "program": "dft", "known_error": "In our tests on 11 semiconductors with no atom heavier than tellurium, r²SCAN's split-off energies were typically 5% under the measured ones (in Carrier and Wei, arXiv:cond-mat/0403409), while its gaps are usually too narrow, and its spin splittings have had only one test against measurement (Sakano et al., arXiv:1205.3005)."}, "notes": ["The bands, and so the gap, were made self-consistent with spin–orbit coupling, with no atom moved.", "Coordinates of k are in the reciprocal axes of the conventional cell.", "The remaining notes are on the crystal's structure and ground state.", "The gap in r²SCAN+rVV10 is typically 20 to 30% too narrow, by our tests.", "With spin–orbit coupling a gap in r²SCAN+rVV10 is usually too narrow, so it needn't be nearer the real one than the gap without."], "caution": "The crystal's structure or ground state is in some doubt; see the notes after the results.", "values": {"r²SCAN_gap_without_the_coupling_eV": 2.12, "r²SCAN_gap_with_the_coupling_eV": 1.92, "valence_top_at": "near k = (0.25, 0, −0.13)", "conduction_bottom_at": "zone-boundary point k = (0, 0, 0.5)", "valence_spin_splitting_meV": 62, "conduction_spin_splitting_meV": 0, "conduction_spin_splitting_coefficient_α_eV_Å": "under 0.05"}, "structure": {"cell": {"a": 6.912, "b": 14.027, "c": 8.768, "beta": 112}, "sites": [["Cd", "2a", 0.0517, -0.0014, 0.4938], ["C", "2a", 0.0199, 0.7558, 0.1356], ["C", "2a", 0.0524, 0.813, 0.2711], ["C", "2a", 0.086, 0.2941, 0.0207], ["C", "2a", 0.1141, 0.2358, 0.1629], ["C", "2a", 0.1225, 0.4388, 0.8915], ["C", "2a", 0.159, 0.3875, 0.0348], ["C", "2a", 0.2063, 0.1976, 0.4128], ["C", "2a", 0.3007, 0.2017, 0.5902], ["C", "2a", 0.3585, 0.1188, 0.8287], ["C", "2a", 0.4144, 0.28, 0.6736], ["C", "2a", 0.477, 0.1933, 0.9229], ["C", "2a", 0.4966, 0.7752, 0.156], ["O", "2a", 0.2244, 0.2686, 0.3169], ["N", "2a", 0.0166, 0.4031, 0.7416], ["N", "2a", 0.0388, 0.1509, 0.1645], ["N", "2a", 0.0988, 0.1265, 0.3266], ["N", "2a", 0.271, 0.1228, 0.6655], ["H", "2a", 0.0781, 0.6833, 0.1516], ["H", "2a", 0.1373, 0.7865, 0.3946], ["H", "2a", 0.1767, 0.5115, 0.8966], ["H", "2a", 0.2417, 0.4198, 0.1537], ["H", "2a", 0.3326, 0.0535, 0.8847], ["H", "2a", 0.4076, 0.8346, 0.0849], ["H", "2a", 0.4314, 0.3424, 0.6066], ["H", "2a", 0.4544, 0.6871, 0.9442], ["I", "2a", 0.2681, 0.8583, 0.7173], ["I", "2a", 0.3387, 0.5511, 0.5148]], "relaxed_in": "r²SCAN+rVV10", "starting_structure": "a measured one from the Crystallography Open Database"}, "ground_state": {"method": "r²SCAN+rVV10", "program": "dft", "energy_above_hull_meV_per_atom": 259, "magnetic_order": "none"}, "notes_on_the_results": {"notes": ["Without the coupling, neither edge is a threefold level that lies clear of the other bands, so no split-off energy is given.", "Spins at the valence edge: the band's two branches lie 62 meV apart, with their spins roughly along [2 0 3]. The edge is a valley away from the k-points at which time reversal makes them meet, so it has no linear coefficient. Of such points the band comes nearest to the edge at the zone-boundary point k = (0.5, 0, −0.5), 13 meV lower, near which its branches part by 2αk, with α of 0.19 eV Å along [0 1 0], 0.13 roughly along [1 0 0], and next to nothing at right angles to both.", "Spins at the conduction edge: the band's two branches lie within 1 meV of each other. Near the zone-boundary point k = (0, 0, 0.5) they have no splitting that is linear in k, or one with a coefficient under 0.05 eV Å. The fit gives about 0.013, which is too small to be resolved here.", "The remaining notes are on the crystal's structure and ground state.", "The ground state's band edges weren't searched for again with spin–orbit coupling, so its gap with that may be too wide."]}, "run_times": {"this_property": ["r²SCAN single point, 2 runs (56 atoms): 13 s (12 k-points) and 39 s (60 k-points) on 16 vCPUs (AMD EPYC).", "r²SCAN single point with band energies, 3 runs (56 atoms, 12 k-points): from 40 s (bands at 28 k-points) to 83 s (bands at 82 k-points) on 16 vCPUs (AMD EPYC), summing to 3.1 min.", "r²SCAN+SOC single point with band energies (56 atoms, 12 k-points, with a search for the band edges over many further k-points): 3.8 min on 16 vCPUs (AMD EPYC).", "Together these used 2.1 vCPU-hours."]}}